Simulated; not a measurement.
{"about": "The threshold displacement energy is the least kinetic energy that one atom of a crystal has to be given for a defect to be left behind. It decides which ions and electrons damage the crystal in plasma etching, ion implantation and electron microscopy, and it depends strongly on the direction of the kick.", "case": "O, bonded to 2 Si, in SiO2 (α-quartz structure), kicked in one direction (about 3° off [0 0 0 1], 68° from pointing at a bonded neighbour)", "series": ["Displacing O, bonded to 2 Si, in SiO2 (α-quartz structure), as the kick's direction (indexed in hexagonal axes) changes", "Displacing an atom X, bonded to 2 A, in crystals AX2 of the α-quartz structure, with the kick's direction fixed (about 3° off [0 0 0 1], 68° from pointing at a bonded neighbour), as the crystal changes"], "method": "Born–Oppenheimer molecular dynamics in r²SCAN, in VASP (plane waves to 400 eV, the PAW files Si_GW, O_GW_new, the Γ point alone, no spin, and Gaussian smearing of 0.1 eV), in a cell of 180 atoms at the lattice constants of r²SCAN. One atom of the relaxed crystal is given the kick, and our own velocity Verlet integrator moves the atoms on VASP's forces. Friction on the half of the atoms that lie farthest from the kick stands in for the rest of the crystal. A trajectory ends once every atom is back on a site of its own element, though not necessarily its first one, or once the damage has stopped changing. What is left is then relaxed, and counts as damage if an atom is still out of place and the cell lies over 0.5 eV above the perfect one. The kick is raised in strides of 20%, or more while no atom gets far, and the first stride that leaves damage is halved. Where an atom first went over 1.8 bonds and came back, at under two thirds of the threshold, the kicks 9.5% on either side are tried too.", "limits": "The nuclei are classical and start at rest, with no thermal or zero-point motion, which would blur the threshold. The electrons stay in their lowest state without spin, so excited states and doping play no part. The cell as a whole is neutral, though a vacancy and an interstitial in it can take opposite charges. Damage counts as lasting if it's still there at the end, however small the barrier to its healing, so much of it may not survive at room temperature. A stronger kick doesn't always leave more damage, and a narrow window of damage can be missed between the kicks that were tried, or below them.", "tests_of_the_method": "The cell's size, the friction and the rules for ending a trajectory were tested without DFT, on 180 thresholds in eight classical models of Si, diamond, SiC, GaN, CdTe, quartz and MgO, against longer runs in cells of about 4,000 atoms with no friction, and with the damage relaxed in both. Of the thresholds for any damage, 60% were the same and 86% within 20%, but 8% differed by over a factor of 1.5, and those for a vacancy and an interstitial did about as well. In the same models a search in steps of 9.5% found a lower window of damage in a tenth of the cases, a median 30% lower. The PAW files' errors at short range are from two free atoms' energy in r²SCAN, in VASP at 400 eV, less that with all electrons, in PySCF. Of 24 relaxed vacancy–interstitial pairs that were drawn at random (in Al2O3, AlN, GaAs, Ge, MgO, Si3N4, SiC, SiGe, SiO2), and run for 0.5 ps at about 250 K, 24 lasted. ", "lab_check": "In oxides this method missed its check against measurements. It sets r²SCAN's least threshold for a vacancy and an interstitial, over 10 to 16 directions, against one study's least threshold for each atom, as measured by irradiation with electrons: Al in Al2O3, 16.4 against 18 eV (−9%, Radiation Effects 74, 181 (1983)); O in Al2O3, 21.6 against 76 eV (−72%, Radiation Effects 74, 181 (1983)); O in MgO, 19.7 against 49 eV (−60%, J. Chem. Phys. 90, 807 (1989)). Other measurements for O in Al2O3 run from 40 to 90 eV. The median error is 60%, against a pass mark of 25%. Of the 3 pairs whose measured values differ by a factor of 1.5 or more, 3 are in the right order, against a mark of 80%, and the error in their log ratios is 81% of those ratios' size, against a mark of 50%. That is 3 of the 6 atoms that were planned, and the rest were left out for their cost and their little use in chips. Our damage may be among any element and has to last only a picosecond or less, whereas a measurement is put down to one element, and sees only defects that last far longer. The cause of the miss isn't known. These lowest pairs were each run for 0.5 ps at about 280 K and at 890 K. That of O in Al2O3 healed in one of its two runs, but the next lowest, at 23.7 eV, lasted, as did the other two.", "crystal_in_r²SCAN": {"name": "SiO2 (α-quartz structure)", "axes_in_which_directions_are_indexed_Å": {"a": [4.908, 0.0, 0.0], "b": [-2.454, 4.25, 0.0], "c": [0.0, 0.0, 5.402]}, "volume_per_atom_Å³": 12.52, "masses_Da": {"Si": 28.08, "O": 16.0}, "shortest_distance_between_the_supercell's_images_Å": 14.1, "the_struck_atom's_bonds_Å": {"Si": [1.62, 1.62]}, "the_struck_atom's_Bader_charge": -1.61, "mean_Bader_charges": {"Si": 3.23, "O": -1.62}}, "direction": {"name": "about 3° off [0 0 0 1], 68° from pointing at a bonded neighbour", "unit_vector": [-0.035, 0.039, 0.999], "atoms_near_its_line": [{"element": "Si", "ahead_Å": 0.63, "aside_Å": 1.49}, {"element": "O", "ahead_Å": 3.05, "aside_Å": 1.16}, {"element": "Si", "ahead_Å": 4.17, "aside_Å": 1.28}]}, "threshold_displacement_energy_in_r²SCAN": {"for_any_lasting_damage": {"eV": 13.7, "between_eV": [13.1, 14.3]}, "for_a_vacancy_and_an_interstitial": {"eV": 13.7, "between_eV": [13.1, 14.3]}, "about": "Each is the middle of the two kicks that it lies between. The second needs an empty site: one that is left over when as many sites as possible are each given an atom of their own, within 0.8 of their shortest bond, or 0.65 for an atom of another element that has a nearer site. In this open network, an atom with up to four neighbours also fills its first site while it keeps half of them, and has no bond to its own element. And a left-over site with up to four neighbours counts as empty only if the changes in all the atoms' coordination numbers, taken without sign and with 2 more for each bond between anions, add up to more than its own number of neighbours. Otherwise the network is taken to have only switched bonds. The second is usually sought up to three times the first, or 153 eV. The first also counts switched bonds and swapped atoms, if they cost over 0.5 eV. Either counts damage among any of the crystal's elements, and not only the struck one."}, "kicks_tried_in_r²SCAN": [{"kick_eV": 11.9, "outcome": "no damage: the crystal healed", "farthest_move_of_the_struck_atom_Å": 1.93, "most_kinetic_energy_of_another_atom_eV": 1.3, "fs": 92, "steps": 47, "drift_in_energy_as_percent_of_the_kick": 2.1}, {"kick_eV": 13.1, "outcome": "no damage: the crystal healed", "farthest_move_of_the_struck_atom_Å": 2.24, "most_kinetic_energy_of_another_atom_eV": 1.6, "fs": 154, "steps": 72, "drift_in_energy_as_percent_of_the_kick": 1.9}, {"kick_eV": 14.3, "outcome": "damage (empty sites: 1 O; atoms between sites or sharing one: 2 O)", "farthest_move_of_the_struck_atom_Å": 3.46, "most_kinetic_energy_of_another_atom_eV": 0.9, "stored_energy_eV": 7.82, "fs": 221, "steps": 73, "drift_in_energy_as_percent_of_the_kick": 1.4}], "course_of_the_weakest_damaging_kick_in_r²SCAN": {"kick_eV": 14.3, "columns": ["fs", "the struck atom's distance from its site, Å", "its kinetic energy, eV", "the cell's potential energy, eV"], "rows": [[2.59, 0.34, 13.18, 1.14], [4.4, 0.56, 11.87, 2.42], [6.31, 0.78, 10.55, 3.65], [8.34, 1.0, 9.15, 4.93], [12.95, 1.43, 5.9, 7.8], [18.99, 1.86, 2.97, 10.04], [27.98, 2.27, 1.0, 11.16], [41.48, 2.56, 0.26, 11.96], [63.83, 3.13, 0.46, 10.52], [93.43, 3.28, 0.28, 11.11], [138.43, 3.29, 0.09, 10.48], [209.68, 3.14, 0.06, 10.26]], "highest_potential_energy": {"eV": 11.96, "as_percent_of_the_kick": 84, "fs": 41.5, "the_struck_atom's_distance_from_its_site_Å": 2.56}, "most_kinetic_energy_of_another_atom": {"element": "O", "eV": 0.94, "fs": 34.6}, "closest_approaches_Å": {"O–O": 1.33, "O–Si": 1.5, "Si–Si": 2.28}, "error_of_the_PAW_files_for_two_free_atoms_that_close_as_percent_of_the_kick": {"O–O": 0.2, "O–Si": 0.4}}, "what_it_leaves_in_r²SCAN": {"kick_eV": 14.3, "the_struck_atom_ends": "sharing a site of O with an atom of O, 3.0 Å from its start", "empty_sites": [{"element": "O", "from_the_struck_atom's_site_Å": 0.0}], "atoms_out_of_place": 2, "those_atoms": [{"atom": "the struck O (number 3)", "moved_Å": 3.02, "nearest_site": "O", "from_that_site_Å": 0.6, "from_the_nearest_empty_site_or_its_periodic_image_Å": 3.02, "shares_that_site_with_number": 62, "neighbours_Å": [["O", 1.46], ["Si", 1.66]]}, {"atom": "another O (number 62)", "moved_Å": 0.9, "nearest_site": "O", "from_that_site_Å": 0.9, "from_the_nearest_empty_site_or_its_periodic_image_Å": 4.01, "shares_that_site_with_number": 3, "neighbours_Å": [["O", 1.46], ["Si", 1.64]]}], "atoms_that_took_a_like_atom's_site": 0, "stored_energy_eV": 7.82, "stored_as_percent_of_the_kick": 55}, "energies_by_method": {"about": "Single points in VASP, without spin, on the r²SCAN structures from the kick of 14.3 eV, each less the perfect cell's energy in the same method. They show how far the methods agree on the energies behind the threshold, and aren't thresholds themselves.", "potential_energy_of_its_highest_frame": {"r²SCAN": {"eV": 11.96}, "PBEsol": {"eV": 10.89, "percent_over_r²SCAN": -8.9}, "RPBE": {"eV": 10.82, "percent_over_r²SCAN": -9.5}, "HSE06": {"eV": 12.14, "percent_over_r²SCAN": 1.5}, "with_other_settings": {"r²SCAN on four k-points": {"eV": 11.96, "percent_over_r²SCAN": 0.0}}, "the_methods_agree_on_its_sign": true}, "energy_stored_in_the_relaxed_damage": {"r²SCAN": {"eV": 7.82}, "PBEsol": {"eV": 7.6, "percent_over_r²SCAN": -2.8}, "RPBE": {"eV": 7.67, "percent_over_r²SCAN": -1.9}, "HSE06": {"eV": 8.1, "percent_over_r²SCAN": 3.6}, "with_other_settings": {"r²SCAN on four k-points": {"eV": 7.83, "percent_over_r²SCAN": 0.1}}, "the_methods_agree_on_its_sign": true}, "spin": "In r²SCAN, a start from parallel moments on the atoms around the damage finds no lower state with spin."}, "projectiles_from_r²SCAN's_threshold_for_any_damage": {"about": "The least energy with which each could hand a free atom of this element 13.7 eV, in one head-on collision. These aren't a real ion's thresholds: it loses energy on its way in and pushes on several atoms at once, but in a compound can hand on more by way of another element's atom.", "ions_eV": {"H": 61.4, "He": 21.4, "B": 14.2, "F": 13.8, "Ar": 16.8, "As": 23.6, "Xe": 35.4}, "electron_keV": 91.7}, "structures": {"about": "Lengths are in Å, positions are Cartesian, and atoms are counted from 0.", "primitive_cell": {"symbols": ["Si", "Si", "Si", "O", "O", "O", "O", "O", "O"], "cell": [[4.9076, 0.0, 0.0], [-2.4538, 4.2501, 0.0], [0.0, 0.0, 5.4025]], "positions": [[2.2936, 0.0, 3.6016], [3.7608, 1.9863, 1.8008], [1.307, 2.2638, 0.0], [-1.0976, 3.095, 2.9776], [0.3223, 1.752, 1.1768], [0.7753, 3.6532, 4.7784], [3.2291, 0.5969, 2.4248], [1.3562, 1.1551, 4.2256], [2.7761, 2.4981, 0.624]]}, "struck_atom_of_the_primitive_cell": 3, "supercell_in_primitive_vectors": [[-1, -3, 1], [3, 1, -1], [0, 2, 2]], "struck_atom_of_the_supercell": {"number": 3, "starts_at": [3.805, -5.407, 8.384]}, "supercell_after_the_kick_of_14.3_eV": {"symbols": ["Si", "Si", "Si", "O", "O", "O", "O", "O", "O", "Si", "Si", "Si", "O", "O", "O", "O", "O", "O", "Si", "Si", "Si", "O", "O", "O", "O", "O", "O", "Si", "Si", "Si", "O", "O", "O", "O", "O", "O", "Si", "Si", "Si", "O", "O", "O", "O", "O", "O", "Si", "Si", "Si", "O", "O", "O", "O", "O", "O", "Si", "Si", "Si", "O", "O", "O", "O", "O", "O", "Si", "Si", "Si", "O", "O", "O", "O", "O", "O", "Si", "Si", "Si", "O", "O", "O", "O", "O", "O", "Si", "Si", "Si", "O", "O", "O", "O", "O", "O", "Si", "Si", "Si", "O", "O", "O", "O", "O", "O", "Si", "Si", "Si", "O", "O", "O", "O", "O", "O", "Si", "Si", "Si", "O", "O", "O", "O", "O", "O", "Si", "Si", "Si", "O", "O", "O", "O", "O", "O", "Si", "Si", "Si", "O", "O", "O", "O", "O", "O", "Si", "Si", "Si", "O", "O", "O", "O", "O", "O", "Si", "Si", "Si", "O", "O", "O", "O", "O", "O", "Si", "Si", "Si", "O", "O", "O", "O", "O", "O", "Si", "Si", "Si", "O", "O", "O", "O", "O", "O", "Si", "Si", "Si", "O", "O", "O", "O", "O", "O"], "cell": [[2.4538, -12.7503, 5.4025], [12.269, 4.2501, -5.4025], [-4.9076, 8.5002, 10.8049]], "positions": [[7.22, -8.57, 8.95], [8.65, -6.56, 7.2], [6.23, -6.21, 5.42], [3.37, -5.99, 11.32], [5.28, -6.62, 6.66], [5.68, -5.0, 10.09], [8.1, -7.99, 7.72], [6.3, -7.43, 9.61], [7.73, -5.99, 5.99], [4.66, -4.48, 8.91], [6.09, -2.28, 7.21], [3.65, -1.99, 5.41], [1.31, -1.13, 8.33], [2.64, -2.58, 6.52], [3.29, -0.79, 10.05], [5.56, -3.68, 7.81], [3.67, -3.39, 9.61], [5.06, -1.66, 6.13], [4.85, -4.25, 14.49], [6.2, -2.26, 12.59], [3.72, -2.2, 10.72], [1.36, -1.13, 13.73], [2.72, -2.56, 11.95], [3.18, -0.63, 15.6], [5.79, -3.62, 13.34], [3.83, -3.13, 15.05], [5.22, -2.01, 11.32], [2.23, -0.01, 3.56], [3.78, 1.92, 1.8], [1.34, 2.2, 0.0], [-1.03, 3.28, 2.86], [0.34, 1.77, 1.2], [0.71, 3.66, 4.84], [3.25, 0.53, 2.42], [1.32, 1.2, 4.13], [2.82, 2.43, 0.6], [2.32, -0.06, 9.0], [3.73, 2.0, 7.2], [1.28, 2.25, 5.37], [-1.01, 3.11, 8.3], [0.31, 1.65, 6.52], [0.85, 3.6, 10.14], [3.22, 0.62, 7.84], [1.41, 1.06, 9.73], [2.74, 2.49, 6.01], [2.27, 0.01, 14.43], [3.78, 2.06, 12.67], [1.35, 2.24, 10.83], [-1.12, 3.14, 13.77], [0.36, 1.79, 12.03], [0.8, 3.67, 15.55], [3.24, 0.68, 13.32], [1.3, 1.13, 15.1], [2.82, 2.5, 11.45], [-0.04, 4.23, 8.95], [1.64, 6.16, 7.28], [-1.52, 6.52, 5.41], [-3.47, 7.21, 8.48], [-2.63, 5.85, 6.33], [-1.54, 7.9, 10.12], [0.98, 4.79, 7.81], [-1.0, 5.38, 9.55], [-0.39, 6.85, 6.56], [-0.15, 4.27, 14.39], [1.36, 6.21, 12.58], [-1.06, 6.48, 10.74], [-3.59, 7.34, 13.69], [-2.07, 6.0, 11.91], [-1.84, 7.89, 15.61], [0.8, 4.83, 13.2], [-1.07, 5.44, 15.01], [0.43, 6.68, 11.34], [9.69, -4.19, 3.64], [11.16, -2.25, 1.82], [8.73, -2.01, 0.01], [6.25, -1.16, 2.93], [7.77, -2.53, 1.21], [8.0, -0.54, 4.82], [10.69, -3.66, 2.48], [8.82, -2.96, 4.24], [10.24, -1.86, 0.55], [9.51, -4.33, 9.08], [10.86, -2.28, 7.28], [8.52, -1.93, 5.44], [6.29, -1.19, 8.38], [7.46, -2.61, 6.44], [8.18, -0.64, 10.16], [10.34, -3.69, 7.86], [8.54, -3.21, 9.71], [9.79, -1.53, 6.34], [7.12, 0.03, 3.59], [8.65, 2.01, 1.8], [6.21, 2.25, 0.01], [3.8, 3.02, 2.99], [5.26, 1.69, 1.2], [5.75, 3.66, 4.72], [8.1, 0.63, 2.45], [6.17, 1.16, 4.21], [7.67, 2.54, 0.63], [7.18, -0.02, 9.04], [8.63, 2.07, 7.26], [6.2, 2.27, 5.4], [3.77, 3.13, 8.36], [5.21, 1.79, 6.58], [5.69, 3.63, 10.12], [8.09, 0.69, 7.91], [6.2, 1.07, 9.73], [7.66, 2.5, 6.03], [7.1, 0.05, 14.35], [8.69, 2.08, 12.59], [6.21, 2.27, 10.82], [3.79, 3.21, 13.81], [5.27, 1.84, 12.07], [5.64, 3.68, 15.66], [8.11, 0.74, 13.29], [6.18, 1.18, 15.05], [7.71, 2.51, 11.37], [4.75, 4.26, 8.96], [6.29, 6.22, 7.17], [3.9, 6.45, 5.36], [1.57, 7.25, 8.46], [3.12, 5.92, 6.69], [3.32, 7.94, 10.3], [5.7, 4.84, 7.78], [3.82, 5.43, 9.59], [5.4, 6.74, 5.91], [14.6, -4.13, 3.65], [16.16, -1.98, 2.02], [13.69, -1.89, 0.13], [11.0, -1.09, 2.94], [12.68, -2.38, 1.31], [12.82, -0.56, 4.75], [15.63, -3.38, 2.65], [13.62, -3.02, 4.27], [15.11, -1.53, 0.84], [11.91, 0.08, 3.57], [13.47, 2.02, 1.76], [11.06, 2.24, -0.05], [8.72, 3.11, 2.98], [10.1, 1.72, 1.14], [10.53, 3.74, 4.84], [12.87, 0.67, 2.41], [11.0, 1.24, 4.23], [12.5, 2.59, 0.59], [12.14, -0.05, 9.02], [13.53, 2.0, 7.17], [11.05, 2.33, 5.44], [8.66, 3.22, 8.41], [10.11, 1.84, 6.66], [10.68, 3.58, 10.12], [12.94, 0.64, 7.8], [11.15, 1.03, 9.7], [12.55, 2.53, 5.99], [9.63, 4.29, 3.61], [11.14, 6.22, 1.76], [8.64, 6.53, 0.03], [6.17, 7.21, 3.06], [7.7, 6.0, 1.24], [8.08, 7.91, 4.83], [10.59, 4.86, 2.44], [8.68, 5.46, 4.18], [10.14, 6.74, 0.6], [9.7, 4.28, 9.04], [11.13, 6.27, 7.19], [8.69, 6.52, 5.4], [6.33, 7.32, 8.36], [7.79, 5.96, 6.63], [8.22, 7.92, 10.18], [10.59, 4.89, 7.83], [8.9, 5.44, 9.82], [10.19, 6.75, 5.96], [7.27, 8.48, 8.99], [8.71, 10.44, 7.13], [6.2, 10.72, 5.41], [3.67, 11.74, 8.22], [5.26, 10.34, 6.67], [5.55, 12.08, 10.08], [8.22, 9.06, 7.81], [6.3, 9.61, 9.61], [7.72, 10.87, 5.92]]}}, "run_times": ["r²SCAN relaxation of the crystal's own cell in VASP (9 atoms): 445 s on 16 vCPUs (AMD EPYC).", "r²SCAN relaxation in VASP (180 atoms): 1,150 s on 32 vCPUs (AMD EPYC).", "a leg of a r²SCAN trajectory in VASP, 6 runs (180 atoms): 406 to 3,695 s each on 32 vCPUs (AMD EPYC).", "r²SCAN relaxation after a trajectory, in VASP (180 atoms): 1,436 s on 32 vCPUs (AMD EPYC).", "single points in VASP (r²SCAN, PBEsol, RPBE), 3 runs (180 atoms): 242 to 306 s each on 32 vCPUs (AMD EPYC, Intel Xeon).", "single point in VASP (r²SCAN), 4 runs (180 atoms): 213 to 905 s each on 32 vCPUs (AMD EPYC).", "single points in VASP (r²SCAN, HSE06), 3 runs (180 atoms): 1,155 to 1,849 s each on 32 vCPUs (AMD EPYC, Intel Xeon).", "r²SCAN single point in VASP, with Bader's charges by critic2 (180 atoms): 228 s on 32 vCPUs (Intel Xeon)."]}